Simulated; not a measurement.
{"formula": "Mn2ZrF8", "space_group": "C2/m", "property": "magnetocrystalline anisotropy and orbital moments", "method": {"name": "r²SCAN with spin–orbit coupling, in the projected form, by second variation", "program": "dft", "known_error": "On insulators with first-row d³ or high-spin d⁵ ions in our tests, it missed the measured anisotropy by up to 0.35 meV per magnetic atom. On eight of those in the DFT code, second variation missed by up to 0.13 meV, which was half of that crystal's measured value, and gave the wrong sign for one with a tiny anisotropy. r²SCAN has no unique form for spins that can tilt. On 60 random magnets with small cells, in the DFT code but with older PAW data and coarser k-meshes, the spin–orbit part in its multicollinear form, which we trust less, differed from the projected form's by a median of 21%, and had the other sign for 6. In the projected form, second variation came within 10% of self-consistent runs for 56 of the 58 of those that had both."}, "notes": ["The anisotropy is for 0 K, and includes the dipolar energy.", "An element's sites are numbered as they come in the structure.", "The remaining notes are on the crystal's structure and ground state.", "In our tests on five chlorides and bromides, the gap in r²SCAN with a U was up to 1.5 eV too narrow. We have tested no fluoride, whose gap may be several eV too narrow.", "r²SCAN+U can choose the wrong magnetic order, or give one to a crystal that really has none."], "caution": "Some of these results are doubtful; see the notes after them.", "structure": {"cell": {"a": 9.397, "b": 7.16, "c": 4.411, "beta": 101.5}, "sites": [["Mn", "4i", 0.3651, 0, 0.6869], ["Zr", "2a", 0, 0, 0], ["F", "4i", 0.1481, 0, 0.7311], ["F", "4i", 0.4059, 0, 0.2228], ["F", "8j", 0.1195, 0.2059, 0.242]], "relaxed_in": "r²SCAN+U (U = 1.7 eV on Mn)", "starting_structure": "a calculated one from the Alexandria database"}, "values": {"anisotropy_constant_MJ_per_m3": 0.099, "anisotropy_energy_meV_per_magnetic_atom": 0.045, "easy_axis": "[1 0 −1]", "hard_axis": "[0.29 0 1]", "direction_is_clear_of_the_known_error": false}, "ground_state": {"method": "r²SCAN+U", "program": "dft", "energy_above_hull_meV_per_atom": 61, "magnetic_order": "antiferromagnetic"}, "notes_on_the_results": {"notes": ["In the calculated order, spins are parallel out to 3.29 Å, and opposed in all of the Mn–Mn pairs at 3.36 Å and in all at 4.34 Å. The real crystal's pattern can be another.", "Spin–orbit coupling is added to the collinear state by second variation. In r²SCAN the spin moments within atomic spheres are Mn ±4.23, F2 ±0.04 μB. This calculation leaves out the U, so its moments and gap differ from the ground state's. Without spin–orbit coupling, and on a rough k-mesh, the gap is about 3.7 eV.", "The easiest direction comes out as [1 0 −1]. Spins along b cost 0.045 meV per magnetic atom more, and along [0.29 0 1], the hardest, 0.116. The barrier between the first two is K = 0.099 MJ/m³. K is less than semilocal functionals usually miss by in an insulator, so which direction is easier isn't settled.", "In meV per magnetic atom, the energy along b less that along [1 0 −1] is made of −0.009 from spin–orbit coupling in second variation and +0.054 from the dipolar fields between the atoms (without a sample's shape). Half the change in each element's spin–orbit energy is Mn −0.004, Zr −0.002, F −0.003. That splits what two elements cause together equally between them, and would add up to the first part if second order were exact.", "Orbital moments projected on orthogonalised (Löwdin) atomic orbitals are all under 0.002 μB.", "The dipolar part is summed over the spin density of the run without spin–orbit coupling. It leaves out each atom's field on itself, taking an atom to be all the points that lie nearest to it. With touching spheres as the atoms, it would be +0.049 meV per magnetic atom, in place of +0.054.", "In its projected form, r²SCAN sees the spin density only along the direction that is being tested, so a tilt of the spins away from that direction has no exchange field.", "The finest k-mesh has 288 points, with a smearing of 0.05 eV. The directions are compared by their free energies at that smearing. The PAW data and the cutoff, of 627 eV, are the defaults of the DFT code.", "The remaining notes are on the crystal's structure and ground state.", "The crystal lies 61 meV per atom above another structure of this formula, one from our own calculations in space group I-42m."]}, "run_times": {"this_property": ["r²SCAN single point (22 atoms, 36 k-points, spin-polarised): 48 s on 4 vCPUs (Intel Xeon).", "NumPy and SciPy, dipolar sum over the spin density: 29 s on 4 vCPUs (Intel Xeon).", "r²SCAN single point with force-theorem magnetic anisotropy, continued from the converged state, 2 runs (22 atoms, 36 k-points, spin-polarised): 2.6 min and 6.9 min (288-point k-mesh for the non-self-consistent bands) on 4 vCPUs (Intel Xeon).", "Together these used 43 vCPU-minutes."]}}